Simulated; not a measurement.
{"formula": "Mn3Ru4Ga", "space_group": "Pmmm", "property": "Bader charges", "method": {"name": "r²SCAN, with Bader's analysis of the density", "program": "our DFT code", "known_error": "In our tests on over 100 crystals, our DFT code's and VASP's mean charges of an element differed by 0.01 e in the median, and by about 0.3 e at most, in perchlorates, where our DFT code's match a calculation with all the electrons."}, "notes": ["A Bader charge is not an oxidation state: in a salt it's usually smaller, and in an alloy it also counts how the atoms share the space.", "Our own script averages the atoms' charges, and gives any maximum of the density on a bond between two like atoms of a non-metal or metalloid to those atoms.", "Electrons between the atoms, as in an electride, count as an atom's unless the density has a maximum there.", "The remaining notes are on the crystal's structure and ground state.", "r²SCAN can give a metal moments that are too large, or that the real one lacks, and can choose the wrong order.", "r²SCAN's large moments on Mn made several metals' volumes over 5% too large in our tests."], "values": {"mean_charges_e": {"Mn": 0.72, "Ru": -0.64, "Ga": 0.42}, "mean_basin_volumes_Å3": {"Mn": 10.0, "Ru": 16.5, "Ga": 11.3}}, "structure": {"cell": {"a": 3.03, "b": 4.2, "c": 8.412}, "sites": [["Mn", "1a", 0, 0, 0], ["Mn", "2r", 0, 0.5, 0.2497], ["Ru", "1f", 0.5, 0.5, 0], ["Ru", "1h", 0.5, 0.5, 0.5], ["Ru", "2s", 0.5, 0, 0.2454], ["Ga", "1c", 0, 0, 0.5]], "relaxed_in": "r²SCAN", "starting_structure": "a calculated one from the Alexandria database"}, "ground_state": {"method": "r²SCAN", "program": "our DFT code", "energy_above_hull_meV_per_atom": 26, "magnetic_order": "ferrimagnetic"}, "run_times": {"this_property": ["Our DFT code, r²SCAN single point with Bader charges (8 atoms, 800 k-points, spin-polarised): 30 s on 16 vCPUs (AMD EPYC)."]}}